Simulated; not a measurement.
{"formula": "NaTlAg2Te2", "space_group": "P-3m1", "property": "spin–orbit splittings at the band edges", "method": {"name": "r²SCAN with spin–orbit coupling", "program": "dft", "known_error": "In our tests on 11 semiconductors with no atom heavier than tellurium, r²SCAN's split-off energies were typically 5% under the measured ones (in Carrier and Wei, arXiv:cond-mat/0403409), while its gaps are usually too narrow, and its spin splittings have had only one test against measurement (Sakano et al., arXiv:1205.3005)."}, "notes": ["The bands, and so the gap, were made self-consistent with spin–orbit coupling, with no atom moved.", "The crystal has an inversion, which with time reversal keeps every level twofold, so no band's spins are split.", "The remaining notes are on the crystal's structure and ground state.", "The ground state's two gaps alone don't show whether spin–orbit coupling has inverted the bands.", "r²SCAN+rVV10 puts Cu's and Ag's filled d levels too high, so such a compound's gap is typically 0.6 to 1.1 eV too narrow, and can close.", "With spin–orbit coupling a gap in r²SCAN+rVV10 is usually too narrow, unless the bands are inverted, so it needn't be nearer the real one than the gap without."], "caution": "Some of these results are doubtful; see the notes after them.", "structure": {"cell": {"a": 4.767, "c": 8.337}, "sites": [["Na", "1a", 0, 0, 0], ["Tl", "1b", 0, 0, 0.5], ["Ag", "2d", "1/3", "2/3", 0.2318], ["Te", "2d", "1/3", "2/3", 0.7703]], "relaxed_in": "r²SCAN+rVV10", "starting_structure": "a calculated one from the Alexandria database"}, "values": {"r²SCAN_gap_without_the_coupling_eV": 0.7, "r²SCAN_gap_with_the_coupling_eV": 0.47, "valence_top_at": "Γ", "conduction_bottom_at": "A", "valence_spin_splitting_meV": 0, "valence_spin_splitting_coefficient_α_eV_Å": 0, "conduction_spin_splitting_meV": 0, "conduction_spin_splitting_coefficient_α_eV_Å": 0}, "ground_state": {"method": "r²SCAN+rVV10", "program": "dft", "energy_above_hull_meV_per_atom": 32, "magnetic_order": "none"}, "notes_on_the_results": {"notes": ["In so narrow a gap the coupling may have inverted the bands, which this calculation doesn't check.", "Without the coupling, neither edge is a threefold level that lies clear of the other bands, so no split-off energy is given."]}, "run_times": {"this_property": ["r²SCAN single point, 2 runs (6 atoms): 4 s (75 k-points) and 7 s (288 k-points) on 4 vCPUs (AMD EPYC).", "r²SCAN single point with band energies, 2 runs (6 atoms, 196 k-points): 5 s (bands at 18 k-points) and 13 s (bands at 125 k-points) on 4 vCPUs (AMD EPYC).", "r²SCAN+SOC single point with band energies (6 atoms, 144 k-points, with a search for the band edges over many further k-points): 4 s on 16 vCPUs (AMD EPYC).", "Together these used 3.0 vCPU-minutes."]}}